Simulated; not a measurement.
{"material": "amorphous Ti₀.₇Hf₀.₃O₁.₇₁N₀.₁₉ on InGaP₂", "family": "amorphous insulators on silicon, germanium and other cubic channels", "design": {"channel": "InGaP2", "host": "Ti", "guest": "Hf", "share": 0.3, "nitrogen": 0.1}, "what": "one periodic stack of amorphous Ti₀.₇Hf₀.₃O₁.₇₁N₀.₁₉ and InGaP₂(001), with two interfaces", "formula": "Ga24Hf14In24Ti32N10O89P40", "method": "A stack is periodic, with two abrupt interfaces on InGaP₂(001), and has no native oxide, interlayer, hydrogen or fixed charge. Both of the channel's faces end in Ga and In. The insulator has just enough extra anions to take the electrons of the faces' cut bonds. The channel is an unstrained, ordered cell of eight atoms, and not a random alloy. The insulator was melted and quenched between the faces by the learned potential PET-MAD, with every mass set to 25 u, under restraints that keep the channel whole, its back bonds free of anions, the anions apart and the film unpolarised. Then r²SCAN relaxed it for up to about eight steps at one k-point, with the channel's inner planes held, and lined up the two sides by the potentials at their atoms. The insulator's edges are medians over 6 cells of the glass alone, which PET-MAD quenched and r²SCAN relaxed. They are from PBE0 with 1/ε∞ of exact exchange, in one snapshot of PET-MAD's zero-point and 300 K vibrations. The channel's edges are HSE06's at r²SCAN's lattice, with the valence edge raised as spin–orbit coupling raises r²SCAN's. The code is our DFT code, but for the channel's lattice and spin–orbit shift and the glass's ε∞, which are VASP's.", "check_against_measurements": {"summary": "This method failed its check, against internal photoemission from one group on 12 channels and photoemission from seven groups on silicon. Between channels, a change in the insulator's conduction edge over the channel's valence edge was 0.68 eV off (root mean square), where 0.5 was allowed and predicting no change gives 0.70. A change of insulator was 0.69 eV off for electrons, against 0.64, and 0.87 for holes, against 0.92. Without silica, both were about twice as far off as predicting no change. Against internal photoemission, the conduction edges of insulators other than silica lay 0.5 eV too low on silicon, on average, and 0.5 eV too high on germanium. Barriers for holes were 0.7 eV too high on average, and Al₂O₃'s and HfO₂'s on silicon 0.9 to 2.3 eV too high. Nine of the alloy channels weren't compared, SiGe among them. The channel's gap, which the barrier for electrons subtracts, is unchecked, as are the density, the permittivity and the bonds.", "properties": {}}, "caveats": ["The potential feels no long-range field, and it sets where the ions near the interface end up, and so the interface's dipole. Melting eight pairs again in r²SCAN moved their mean barriers by up to 0.7 eV, and the standard errors leave that out.", "A stack has a gap if r²SCAN gives it over 0.3 eV at its one k-point. The others are averaged in, and the mean is unsound if they are the majority.", "By our own rule, a cell is partly crystallised if its cations' strongest Bragg peak is over half a perfect crystal's. Glassy ones have 0.15 to 0.4 of it, and some lie between.", "The hybrid's gaps of these glasses can miss those of real films by about 2 eV either way. Silica's is 9.9 eV against a measured 8.9 (Afanas'ev and Stesmans, 2000)."], "this_stack": {"electron_barrier_ev": 0.683, "hole_barrier_ev": 1.819, "r2scan_gap_at_one_k_point_ev": 1.732}, "mean_of_all_stacks": {"electron_barrier_ev": 0.681, "hole_barrier_ev": 1.821, "percent_with_a_gap": 100.0}, "partly_crystallised": false, "strongest_bragg_peak_of_the_cations": 0.268, "mean_atom_of_the_channel_faces": {"bonds_to_insulator_anions": 2.25, "bonds_to_insulator_cations": 0.188, "bonds_along_the_face": 0.0, "share_with_under_four_bonds": 0.0}, "largest_force_left_ev_angstrom": 0.106, "quench_ps": 14.1, "structure_from_learned_potential": {"lattice_angstrom": [[11.355, 0.0, 0.0], [0.0, 11.355, 0.0], [0.0, 0.0, 31.479]], "sites_fractional": [["Ga", 0.023, 0.9949, 0.4502], ["In", 0.2462, 0.2469, 0.4432], ["Ga", 0.9849, 0.5125, 0.4479], ["In", 0.2177, 0.7162, 0.4526], ["Ga", 0.4981, 0.0016, 0.4532], ["In", 0.7249, 0.227, 0.4552], ["Ga", 0.4966, 0.4735, 0.4385], ["In", 0.7843, 0.7922, 0.4583], ["P", 0.1004, 0.3754, 0.4065], ["P", 0.3925, 0.1234, 0.4039], ["P", 0.1237, 0.8661, 0.4039], ["P", 0.3883, 0.6293, 0.408], ["P", 0.628, 0.3603, 0.4003], ["P", 0.8901, 0.1246, 0.4113], ["P", 0.6169, 0.874, 0.4107], ["P", 0.8832, 0.6462, 0.4048], ["Ga", 0.9944, 0.2482, 0.3612], ["In", 0.2541, 0.999, 0.3604], ["Ga", 0.002, 0.7525, 0.3587], ["In", 0.249, 0.4999, 0.3623], ["Ga", 0.5, 0.2473, 0.358], ["In", 0.7504, 0.0007, 0.3632], ["Ga", 0.5025, 0.7531, 0.3621], ["In", 0.7577, 0.5076, 0.3609], ["P", 0.1144, 0.125, 0.3156], ["P", 0.3856, 0.375, 0.3156], ["P", 0.1144, 0.625, 0.3156], ["P", 0.3856, 0.875, 0.3156], ["P", 0.6144, 0.125, 0.3156], ["P", 0.8856, 0.375, 0.3156], ["P", 0.6144, 0.625, 0.3156], ["P", 0.8856, 0.875, 0.3156], ["Ga", 0.0, 0.0, 0.2705], ["In", 0.25, 0.25, 0.2705], ["Ga", 0.0, 0.5, 0.2705], ["In", 0.25, 0.75, 0.2705], ["Ga", 0.5, 0.0, 0.2705], ["In", 0.75, 0.25, 0.2705], ["Ga", 0.5, 0.5, 0.2705], ["In", 0.75, 0.75, 0.2705], ["P", 0.1144, 0.375, 0.2254], ["P", 0.3856, 0.125, 0.2254], ["P", 0.1144, 0.875, 0.2254], ["P", 0.3856, 0.625, 0.2254], ["P", 0.6144, 0.375, 0.2254], ["P", 0.8856, 0.125, 0.2254], ["P", 0.6144, 0.875, 0.2254], ["P", 0.8856, 0.625, 0.2254], ["Ga", 0.0, 0.25, 0.1804], ["In", 0.25, 0.0, 0.1804], ["Ga", 0.0, 0.75, 0.1804], ["In", 0.25, 0.5, 0.1804], ["Ga", 0.5, 0.25, 0.1804], ["In", 0.75, 0.0, 0.1804], ["Ga", 0.5, 0.75, 0.1804], ["In", 0.75, 0.5, 0.1804], ["P", 0.1144, 0.125, 0.1353], ["P", 0.3856, 0.375, 0.1353], ["P", 0.1144, 0.625, 0.1353], ["P", 0.3856, 0.875, 0.1353], ["P", 0.6144, 0.125, 0.1353], ["P", 0.8856, 0.375, 0.1353], ["P", 0.6144, 0.625, 0.1353], ["P", 0.8856, 0.875, 0.1353], ["Ga", 0.9983, 0.9994, 0.0895], ["In", 0.246, 0.255, 0.0881], ["Ga", 0.9998, 0.4982, 0.0903], ["In", 0.2495, 0.7491, 0.0896], ["Ga", 0.502, 0.0006, 0.0913], ["In", 0.7484, 0.2522, 0.0888], ["Ga", 0.4986, 0.4981, 0.0919], ["In", 0.754, 0.7527, 0.0884], ["P", 0.1089, 0.3807, 0.0414], ["P", 0.3923, 0.1295, 0.0455], ["P", 0.117, 0.8801, 0.0438], ["P", 0.3759, 0.609, 0.0479], ["P", 0.6101, 0.3797, 0.0464], ["P", 0.877, 0.1162, 0.0434], ["P", 0.6171, 0.8853, 0.0445], ["P", 0.8921, 0.6203, 0.0431], ["Ga", 0.9814, 0.2518, 0.0025], ["In", 0.2773, 0.9882, 0.0029], ["Ga", 0.0307, 0.7301, 0.0007], ["In", 0.251, 0.4932, 0.9909], ["Ga", 0.4954, 0.2544, 0.9963], ["In", 0.725, 0.0258, 0.9918], ["Ga", 0.4965, 0.7421, 0.0118], ["In", 0.7187, 0.5319, 0.003], ["N", 0.5659, 0.4767, 0.8095], ["Ti", 0.5452, 0.892, 0.6242], ["Hf", 0.4823, 0.6291, 0.6928], ["O", 0.5522, 0.956, 0.7939], ["Hf", 0.3534, 0.8331, 0.5424], ["O", 0.619, 0.0883, 0.4834], ["O", 0.8202, 0.4586, 0.6384], ["O", 0.6751, 0.4547, 0.726], ["O", 0.445, 0.2193, 0.8632], ["O", 0.9092, 0.742, 0.5665], ["O", 0.4233, 0.5165, 0.7374], ["O", 0.1681, 0.876, 0.6358], ["O", 0.2352, 0.2034, 0.8931], ["O", 0.9094, 0.2767, 0.6001], ["Ti", 0.9859, 0.1336, 0.7074], ["N", 0.8174, 0.063, 0.5557], ["Ti", 0.8271, 0.8066, 0.9191], ["O", 0.2193, 0.7453, 0.5186], ["Ti", 0.8702, 0.0272, 0.6206], ["O", 0.5338, 0.0254, 0.6697], ["O", 0.8556, 0.4658, 0.4787], ["O", 0.4795, 0.9289, 0.8877], ["Ti", 0.8687, 0.2239, 0.5469], ["O", 0.2643, 0.9664, 0.9376], ["O", 0.3796, 0.4767, 0.6547], ["O", 0.1304, 0.8504, 0.7984], ["O", 0.9804, 0.2645, 0.8759], ["O", 0.8905, 0.0286, 0.7375], ["Hf", 0.364, 0.0655, 0.8993], ["O", 0.2431, 0.6106, 0.5891], ["Hf", 0.491, 0.9157, 0.732], ["O", 0.3454, 0.2127, 0.5137], ["O", 0.3929, 0.8562, 0.6061], ["O", 0.0845, 0.1936, 0.9623], ["N", 0.8966, 0.5144, 0.7217], ["O", 0.547, 0.2297, 0.7952], ["O", 0.9607, 0.3205, 0.7889], ["Ti", 0.7259, 0.496, 0.5094], ["Ti", 0.2535, 0.8747, 0.8325], ["Ti", 0.6664, 0.019, 0.537], ["O", 0.6472, 0.1981, 0.9734], ["Ti", 0.6547, 0.7226, 0.5483], ["O", 0.9987, 0.9689, 0.5837], ["Ti", 0.1432, 0.0247, 0.6108], ["O", 0.9964, 0.7757, 0.7132], ["O", 0.3807, 0.8334, 0.9865], ["Ti", 0.4038, 0.1636, 0.8029], ["O", 0.4932, 0.4248, 0.5733], ["O", 0.3053, 0.2682, 0.7014], ["O", 0.4354, 0.2434, 0.6254], ["O", 0.2386, 0.9819, 0.5611], ["O", 0.6793, 0.4582, 0.9426], ["Hf", 0.4423, 0.6123, 0.7983], ["Ti", 0.8055, 0.298, 0.6469], ["Ti", 0.1893, 0.5675, 0.5335], ["O", 0.3339, 0.5537, 0.512], ["N", 0.8515, 0.833, 0.777], ["O", 0.2035, 0.4058, 0.9285], ["O", 0.7477, 0.5625, 0.5631], ["O", 0.1042, 0.5812, 0.4798], ["O", 0.4045, 0.3843, 0.9739], ["Ti", 0.5317, 0.8492, 0.8431], ["Ti", 0.3029, 0.8332, 0.66], ["N", 0.3864, 0.9571, 0.4956], ["O", 0.6743, 0.9235, 0.7264], ["O", 0.7133, 0.2721, 0.8826], ["Ti", 0.9931, 0.3794, 0.7364], ["Hf", 0.7395, 0.9755, 0.7857], ["O", 0.3114, 0.0314, 0.8363], ["O", 0.5011, 0.4319, 0.8888], ["O", 0.4233, 0.1794, 0.9441], ["O", 0.7488, 0.2954, 0.518], ["Ti", 0.7105, 0.4795, 0.7828], ["O", 0.0912, 0.2475, 0.7198], ["O", 0.1672, 0.6686, 0.9723], ["O", 0.3128, 0.9156, 0.7095], ["N", 0.9361, 0.8924, 0.4851], ["O", 0.163, 0.1908, 0.5922], ["O", 0.5354, 0.6847, 0.8533], ["O", 0.5938, 0.6518, 0.9773], ["Ti", 0.2742, 0.0707, 0.5135], ["Ti", 0.8155, 0.7483, 0.828], ["Ti", 0.7325, 0.3058, 0.9384], ["O", 0.7008, 0.8653, 0.8387], ["O", 0.6377, 0.3078, 0.6439], ["Ti", 0.896, 0.8904, 0.5412], ["O", 0.6991, 0.6483, 0.4915], ["O", 0.6408, 0.78, 0.6049], ["O", 0.2178, 0.8042, 0.8807], ["Ti", 0.5113, 0.4133, 0.6284], ["O", 0.0618, 0.5899, 0.6453], ["O", 0.8743, 0.3155, 0.9637], ["O", 0.8242, 0.1075, 0.8164], ["N", 0.2494, 0.0883, 0.6567], ["N", 0.5749, 0.0337, 0.588], ["Hf", 0.8027, 0.8072, 0.7025], ["O", 0.1146, 0.0338, 0.7323], ["O", 0.3984, 0.0748, 0.7499], ["O", 0.1794, 0.385, 0.6278], ["O", 0.4818, 0.7327, 0.7494], ["O", 0.0008, 0.0806, 0.6523], ["Ti", 0.0941, 0.3359, 0.5729], ["O", 0.8543, 0.6722, 0.6594], ["Ti", 0.2246, 0.5439, 0.6388], ["O", 0.5661, 0.4514, 0.493], ["O", 0.5946, 0.5434, 0.652], ["O", 0.3733, 0.3785, 0.4561], ["Hf", 0.2834, 0.7661, 0.9375], ["O", 0.7537, 0.134, 0.6387], ["Ti", 0.2612, 0.1005, 0.715], ["O", 0.4011, 0.647, 0.9263], ["Hf", 0.9075, 0.596, 0.601], ["O", 0.744, 0.3451, 0.812], ["Hf", 0.0163, 0.8983, 0.7567], ["O", 0.7893, 0.6008, 0.8092], ["O", 0.4894, 0.8083, 0.6745], ["Ti", 0.1046, 0.2726, 0.914], ["N", 0.126, 0.4912, 0.7268], ["O", 0.152, 0.0845, 0.474], ["Hf", 0.369, 0.3319, 0.913], ["Ti", 0.5765, 0.1407, 0.6336], ["O", 0.9289, 0.7705, 0.9597], ["O", 0.0284, 0.4963, 0.5675], ["Ti", 0.5837, 0.3307, 0.8405], ["O", 0.0118, 0.259, 0.5275], ["Hf", 0.2811, 0.4193, 0.7518], ["O", 0.6787, 0.6842, 0.7084], ["O", 0.3832, 0.7966, 0.8155], ["O", 0.2171, 0.3942, 0.541], ["O", 0.9157, 0.7923, 0.8688], ["O", 0.5013, 0.7383, 0.5365], ["Ti", 0.0194, 0.607, 0.7024], ["Hf", 0.3974, 0.3908, 0.5206], ["O", 0.7616, 0.9438, 0.9365], ["O", 0.8144, 0.9072, 0.6493], ["Ti", 0.2791, 0.2482, 0.6433], ["N", 0.719, 0.8656, 0.5264], ["O", 0.2983, 0.2698, 0.7872], ["O", 0.2964, 0.5229, 0.8033], ["O", 0.8821, 0.2729, 0.6978], ["Ti", 0.7515, 0.545, 0.6866], ["Ti", 0.8709, 0.2523, 0.8323], ["O", 0.3, 0.6751, 0.674], ["O", 0.7203, 0.6912, 0.905], ["Hf", 0.569, 0.5959, 0.913]]}, "structure_after_r2scan": {"lattice_angstrom": [[11.355, 0.0, 0.0], [0.0, 11.355, 0.0], [0.0, 0.0, 31.479]], "sites_fractional": [["Ga", 0.0228, 0.9958, 0.4511], ["In", 0.2473, 0.2477, 0.4459], ["Ga", 0.9851, 0.5126, 0.4481], ["In", 0.2198, 0.7171, 0.4525], ["Ga", 0.4949, 0.006, 0.4548], ["In", 0.7236, 0.229, 0.4563], ["Ga", 0.497, 0.4768, 0.4379], ["In", 0.7845, 0.7946, 0.459], ["P", 0.1008, 0.3739, 0.4075], ["P", 0.3911, 0.126, 0.4044], ["P", 0.1227, 0.8667, 0.4043], ["P", 0.3882, 0.6317, 0.4075], ["P", 0.6278, 0.3604, 0.4004], ["P", 0.889, 0.1262, 0.4123], ["P", 0.6149, 0.8756, 0.4119], ["P", 0.8839, 0.6478, 0.4053], ["Ga", 0.9945, 0.2479, 0.3615], ["In", 0.2542, 0.9995, 0.3608], ["Ga", 0.0025, 0.7529, 0.3587], ["In", 0.2487, 0.4991, 0.363], ["Ga", 0.5, 0.2475, 0.3581], ["In", 0.7501, 0.001, 0.3641], ["Ga", 0.5035, 0.7546, 0.362], ["In", 0.7581, 0.508, 0.3614], ["P", 0.1144, 0.125, 0.3156], ["P", 0.3856, 0.375, 0.3156], ["P", 0.1144, 0.625, 0.3156], ["P", 0.3856, 0.875, 0.3156], ["P", 0.6144, 0.125, 0.3156], ["P", 0.8856, 0.375, 0.3156], ["P", 0.6144, 0.625, 0.3156], ["P", 0.8856, 0.875, 0.3156], ["Ga", 0.0, 0.0, 0.2705], ["In", 0.25, 0.25, 0.2705], ["Ga", 0.0, 0.5, 0.2705], ["In", 0.25, 0.75, 0.2705], ["Ga", 0.5, 0.0, 0.2705], ["In", 0.75, 0.25, 0.2705], ["Ga", 0.5, 0.5, 0.2705], ["In", 0.75, 0.75, 0.2705], ["P", 0.1144, 0.375, 0.2254], ["P", 0.3856, 0.125, 0.2254], ["P", 0.1144, 0.875, 0.2254], ["P", 0.3856, 0.625, 0.2254], ["P", 0.6144, 0.375, 0.2254], ["P", 0.8856, 0.125, 0.2254], ["P", 0.6144, 0.875, 0.2254], ["P", 0.8856, 0.625, 0.2254], ["Ga", 0.0, 0.25, 0.1804], ["In", 0.25, 0.0, 0.1804], ["Ga", 0.0, 0.75, 0.1804], ["In", 0.25, 0.5, 0.1804], ["Ga", 0.5, 0.25, 0.1804], ["In", 0.75, 0.0, 0.1804], ["Ga", 0.5, 0.75, 0.1804], ["In", 0.75, 0.5, 0.1804], ["P", 0.1144, 0.125, 0.1353], ["P", 0.3856, 0.375, 0.1353], ["P", 0.1144, 0.625, 0.1353], ["P", 0.3856, 0.875, 0.1353], ["P", 0.6144, 0.125, 0.1353], ["P", 0.8856, 0.375, 0.1353], ["P", 0.6144, 0.625, 0.1353], ["P", 0.8856, 0.875, 0.1353], ["Ga", 0.9971, 0.0005, 0.0895], ["In", 0.2459, 0.2551, 0.0881], ["Ga", 0.9995, 0.4984, 0.0905], ["In", 0.2477, 0.7504, 0.0895], ["Ga", 0.5014, 0.0012, 0.091], ["In", 0.747, 0.2534, 0.0889], ["Ga", 0.4976, 0.4982, 0.0915], ["In", 0.7529, 0.7531, 0.0886], ["P", 0.1092, 0.3824, 0.0415], ["P", 0.3925, 0.1307, 0.0449], ["P", 0.1127, 0.88, 0.0434], ["P", 0.3737, 0.6093, 0.0477], ["P", 0.6074, 0.3786, 0.0456], ["P", 0.8753, 0.118, 0.0432], ["P", 0.6171, 0.8861, 0.0441], ["P", 0.8888, 0.6189, 0.0436], ["Ga", 0.9781, 0.2572, 0.003], ["In", 0.2751, 0.9878, 0.0037], ["Ga", 0.0235, 0.7295, 0.0009], ["In", 0.2492, 0.4953, 0.9898], ["Ga", 0.4925, 0.2555, 0.9942], ["In", 0.7231, 0.0294, 0.9914], ["Ga", 0.4948, 0.7428, 0.0119], ["In", 0.7166, 0.5314, 0.0026], ["N", 0.5485, 0.4798, 0.8099], ["Ti", 0.5402, 0.8849, 0.6257], ["Hf", 0.4951, 0.6278, 0.7012], ["O", 0.5322, 0.9663, 0.7939], ["Hf", 0.3509, 0.8361, 0.5439], ["O", 0.6182, 0.0893, 0.4849], ["O", 0.8087, 0.4575, 0.6373], ["O", 0.6291, 0.5048, 0.7271], ["O", 0.4337, 0.2196, 0.8613], ["O", 0.908, 0.7437, 0.5678], ["O", 0.3901, 0.5267, 0.7392], ["O", 0.1751, 0.8868, 0.639], ["O", 0.2265, 0.203, 0.8931], ["O", 0.9014, 0.2733, 0.601], ["Ti", 0.9779, 0.1301, 0.7096], ["N", 0.8151, 0.0629, 0.5568], ["Ti", 0.8168, 0.805, 0.9198], ["O", 0.2189, 0.7495, 0.518], ["Ti", 0.8691, 0.0307, 0.621], ["O", 0.5214, 0.0198, 0.6714], ["O", 0.8544, 0.4657, 0.4783], ["O", 0.4684, 0.9277, 0.8868], ["Ti", 0.8673, 0.224, 0.5472], ["O", 0.2589, 0.9672, 0.9383], ["O", 0.3518, 0.4404, 0.6401], ["O", 0.1075, 0.8501, 0.803], ["O", 0.9653, 0.2643, 0.8774], ["O", 0.8776, 0.0254, 0.7356], ["Hf", 0.3548, 0.0658, 0.8992], ["O", 0.2289, 0.6211, 0.5891], ["Hf", 0.474, 0.9175, 0.7324], ["O", 0.3359, 0.2193, 0.5116], ["O", 0.3905, 0.8464, 0.6076], ["O", 0.076, 0.1971, 0.9616], ["N", 0.8664, 0.5087, 0.7219], ["O", 0.5273, 0.2321, 0.7919], ["O", 0.9397, 0.3364, 0.7941], ["Ti", 0.7249, 0.4984, 0.5092], ["Ti", 0.2371, 0.8749, 0.8337], ["Ti", 0.664, 0.0185, 0.5385], ["O", 0.6455, 0.2014, 0.9704], ["Ti", 0.6529, 0.7253, 0.5485], ["O", 0.0003, 0.9752, 0.5852], ["Ti", 0.144, 0.0293, 0.6151], ["O", 0.9851, 0.7718, 0.7153], ["O", 0.3797, 0.835, 0.9865], ["Ti", 0.3899, 0.1589, 0.8015], ["O", 0.5074, 0.4053, 0.5704], ["O", 0.2849, 0.3013, 0.7026], ["O", 0.4317, 0.2321, 0.6271], ["O", 0.2413, 0.9845, 0.5644], ["O", 0.6753, 0.4596, 0.9417], ["Hf", 0.4214, 0.6139, 0.8008], ["Ti", 0.7972, 0.2955, 0.648], ["Ti", 0.1889, 0.5712, 0.5334], ["O", 0.3359, 0.5579, 0.5135], ["N", 0.8403, 0.8389, 0.7776], ["O", 0.1965, 0.4057, 0.9279], ["O", 0.7467, 0.5639, 0.5631], ["O", 0.1058, 0.5814, 0.4796], ["O", 0.4004, 0.3846, 0.9726], ["Ti", 0.5146, 0.8497, 0.8412], ["Ti", 0.3032, 0.8131, 0.663], ["N", 0.3844, 0.9634, 0.4979], ["O", 0.6627, 0.9263, 0.7276], ["O", 0.7154, 0.2814, 0.8795], ["Ti", 0.9706, 0.379, 0.7409], ["Hf", 0.7234, 0.9795, 0.7859], ["O", 0.2972, 0.0299, 0.837], ["O", 0.4955, 0.4305, 0.8887], ["O", 0.4195, 0.1797, 0.9428], ["O", 0.7477, 0.2963, 0.5188], ["Ti", 0.6916, 0.4893, 0.7819], ["O", 0.0788, 0.2484, 0.7294], ["O", 0.161, 0.6698, 0.9732], ["O", 0.3048, 0.8729, 0.7148], ["N", 0.935, 0.8949, 0.4864], ["O", 0.1738, 0.196, 0.592], ["O", 0.5151, 0.6862, 0.8545], ["O", 0.5902, 0.6511, 0.9771], ["Ti", 0.2697, 0.0735, 0.5164], ["Ti", 0.8025, 0.7535, 0.8279], ["Ti", 0.7318, 0.3101, 0.9372], ["O", 0.6826, 0.8654, 0.8367], ["O", 0.6303, 0.3035, 0.6488], ["Ti", 0.8971, 0.8929, 0.5426], ["O", 0.7003, 0.6511, 0.4918], ["O", 0.6368, 0.7741, 0.6056], ["O", 0.2126, 0.8017, 0.8821], ["Ti", 0.5047, 0.4029, 0.6263], ["O", 0.0533, 0.5885, 0.6475], ["O", 0.8674, 0.3249, 0.9661], ["O", 0.8083, 0.1132, 0.8161], ["N", 0.232, 0.1113, 0.6643], ["N", 0.5719, 0.0271, 0.59], ["Hf", 0.7951, 0.8184, 0.7034], ["O", 0.1033, 0.0354, 0.7337], ["O", 0.3711, 0.0744, 0.7474], ["O", 0.1462, 0.3829, 0.6303], ["O", 0.4934, 0.7313, 0.7552], ["O", 0.9965, 0.0856, 0.6536], ["Ti", 0.0926, 0.3385, 0.5734], ["O", 0.8499, 0.6687, 0.66], ["Ti", 0.2147, 0.542, 0.6369], ["O", 0.5664, 0.4561, 0.4921], ["O", 0.5725, 0.5382, 0.6507], ["O", 0.3734, 0.3836, 0.456], ["Hf", 0.2779, 0.7663, 0.9391], ["O", 0.7482, 0.1328, 0.6395], ["Ti", 0.236, 0.1489, 0.7211], ["O", 0.392, 0.6424, 0.9291], ["Hf", 0.9035, 0.5949, 0.6004], ["O", 0.7215, 0.3453, 0.8062], ["Hf", 0.0083, 0.8983, 0.7574], ["O", 0.7726, 0.6045, 0.81], ["O", 0.4823, 0.8021, 0.6766], ["Ti", 0.0963, 0.2743, 0.9133], ["N", 0.0959, 0.4962, 0.7329], ["O", 0.1507, 0.0824, 0.4754], ["Hf", 0.3615, 0.3322, 0.912], ["Ti", 0.5684, 0.1353, 0.636], ["O", 0.9171, 0.7614, 0.9601], ["O", 0.0223, 0.4961, 0.567], ["Ti", 0.5696, 0.3332, 0.8374], ["O", 0.0115, 0.2577, 0.5286], ["Hf", 0.2549, 0.4251, 0.7561], ["O", 0.6719, 0.7002, 0.701], ["O", 0.3638, 0.7974, 0.8133], ["O", 0.2193, 0.4009, 0.5441], ["O", 0.9013, 0.7988, 0.8691], ["O", 0.501, 0.7458, 0.5355], ["Ti", 0.9961, 0.6042, 0.703], ["Hf", 0.3977, 0.3945, 0.5202], ["O", 0.756, 0.9449, 0.9364], ["O", 0.8135, 0.9084, 0.649], ["Ti", 0.2707, 0.2644, 0.6423], ["N", 0.7196, 0.8671, 0.5273], ["O", 0.2785, 0.2612, 0.785], ["O", 0.2796, 0.5176, 0.8093], ["O", 0.8755, 0.2714, 0.6991], ["Ti", 0.7417, 0.5521, 0.6829], ["Ti", 0.8475, 0.2571, 0.8359], ["O", 0.3018, 0.6515, 0.6721], ["O", 0.7074, 0.6942, 0.9036], ["Hf", 0.5596, 0.5954, 0.9133]]}, "definitions": "The barrier for holes is the channel's valence edge less the insulator's, and that for electrons is the insulator's conduction edge less the channel's. By our own rule, the glass's valence edge passes over one filled level for every 20 anions, which in oxides usually puts it 0.2 to 0.7 eV under the highest, and with nitrogen can put it further. Its conduction edge passes over up to as many empty levels that are spread over fewer than ten atoms.", "run_times": ["r²SCAN and HSE06 on the channel's crystal in our DFT code (8 atoms): 85 s on 16 vCPUs (Intel Xeon).", "melt, quench and vibrations of the glass with PET-MAD, 6 runs (105 atoms): 2,094 to 2,647 s each on 4 vCPUs (AMD EPYC).", "r²SCAN relaxation of the glass in our DFT code, 6 runs (105 atoms): 173 to 1,359 s each on 16 vCPUs (AMD EPYC, Intel Xeon).", "levels of the glass in our DFT code, once with HSE06 and twice with dielectric-dependent PBE0, 6 runs (105 atoms): 289 to 811 s each on 16 vCPUs (AMD EPYC, Intel Xeon).", "melt and quench of the insulator on the channel with PET-MAD, 10 runs (233 atoms): 1,089 to 1,307 s each on 16 vCPUs (AMD EPYC).", "r²SCAN relaxation of the stack in our DFT code, 10 runs (233 atoms): 223 to 897 s each on 16 vCPUs (AMD EPYC, Intel Xeon)."]}